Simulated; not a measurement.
{"series": "Exchange of X in Mo(O)X3 with NH3, in the gas", "what_changes": "the ligand X", "about": "These values are gathered from the members' own records, and the series may have further members that aren't given here. A pair of members is compared in the methods that have both. The methods disagree on it if two put it in opposite orders, each by more than any stated margin, and it's otherwise too close to tell if one is within that margin. Signs are counted likewise. A percentage is null where the mean size is within the margin. Agreement between methods doesn't show that they're right.", "quantities": [{"quantity": "the reaction's enthalpy at 298 K, in kJ/mol", "methods_and_checks": ["Single points, in Gaussian bases, on PBE0-D3(BJ) structures, with shared vibrational and spin–orbit terms. CCSD(T) is in a triple-zeta basis, with MP2's correction to quadruple zeta. A member may never have been made. The check that follows covers only the members that are marked as within it. On 30 measured exchange enthalpies (nearly all the mean, per ligand, of replacing all of a centre's halides, methyls or hydrides with HF or water), ωB97M-V is off by a mean of 5 kJ/mol (11%), and passes the marks that were set beforehand."], "members": [{"member": "MoOF3 (X = F)", "ωB97M-V": 29.6, "PBE0-D3(BJ)": 21.4, "r²SCAN-D4": 29.7, "ωB97M(2)": 28.4, "CCSD(T)": 16.7}, {"member": "MoOCl3 (X = Cl)", "ωB97M-V": 33.2, "PBE0-D3(BJ)": 37.0, "r²SCAN-D4": 40.6, "ωB97M(2)": 37.8, "CCSD(T)": 32.3}, {"member": "MoOBr3 (X = Br)", "ωB97M-V": 38.8, "PBE0-D3(BJ)": 46.4, "r²SCAN-D4": 48.4, "ωB97M(2)": 50.2, "CCSD(T)": 43.1}], "agreement": {"margin": 4.0, "all methods": {"on_each_member's_sign": {"agree": 3, "disagree": 0}, "on_each_pair's_order": {"agree": 2, "disagree": 0, "too_close_to_tell": 1}}, "PBE0-D3(BJ) against ωB97M-V": {"on_each_member's_sign": {"agree": 3, "disagree": 0}, "on_each_pair's_order": {"agree": 2, "disagree": 0, "too_close_to_tell": 1}, "mean_difference": 1.07, "mean_absolute_difference_as_percent_of_the_mean_size": 19.3, "mean_absolute_difference_in_changes_between_members_as_percent_of_their_mean_size": 171.7}, "r²SCAN-D4 against ωB97M-V": {"on_each_member's_sign": {"agree": 3, "disagree": 0}, "on_each_pair's_order": {"agree": 2, "disagree": 0, "too_close_to_tell": 1}, "mean_difference": 5.7, "mean_absolute_difference_as_percent_of_the_mean_size": 16.8, "mean_absolute_difference_in_changes_between_members_as_percent_of_their_mean_size": 103.3}, "ωB97M(2) against ωB97M-V": {"on_each_member's_sign": {"agree": 3, "disagree": 0}, "on_each_pair's_order": {"agree": 2, "disagree": 0, "too_close_to_tell": 1}, "mean_difference": 4.93, "mean_absolute_difference_as_percent_of_the_mean_size": 16.9, "mean_absolute_difference_in_changes_between_members_as_percent_of_their_mean_size": 137.0}, "CCSD(T) against ωB97M-V": {"on_each_member's_sign": {"agree": 3, "disagree": 0}, "on_each_pair's_order": {"agree": 2, "disagree": 0, "too_close_to_tell": 1}, "mean_difference": -3.17, "mean_absolute_difference_as_percent_of_the_mean_size": 17.8, "mean_absolute_difference_in_changes_between_members_as_percent_of_their_mean_size": 187.0}}}, {"quantity": "the saddle point's enthalpy over the separate reactants at 298 K, in kJ/mol", "methods_and_checks": ["Single points, in Gaussian bases, on PBE0-D3(BJ) structures, with shared vibrational and spin–orbit terms. CCSD(T) is in a triple-zeta basis, with MP2's correction to quadruple zeta. A member may never have been made. The check that follows covers only the members that are marked as within it. A check on 9 measured activation energies (of β-hydride elimination from alkyls of B, Al and Ga, and of the decay of SiH4, Si2H6 and GeH4) missed its marks, as only 5 gave a saddle in PBE0. With ωB97M-V added for such saddles, 9 of the same cases give one, and ωB97M-V is off by a mean of 10 kJ/mol (6.3%), and most on Si2H6, whose saddle lies under its products. Its changes between like molecules are 83% off, and too few are clear for a verdict. Any complex of the two reactants isn't calculated here. Where a Lewis acid meets a base such as NH3 or H2O, the barrier from their complex can be higher by 100 kJ/mol or more."], "members": [{"member": "MoOF3 (X = F)", "note": "In enthalpy the saddle lies below the separate products, so parting those takes more than this barrier.", "ωB97M-V": 17.5, "PBE0-D3(BJ)": 9.4, "r²SCAN-D4": 14.7, "ωB97M(2)": 17.4, "CCSD(T)": 8.9}, {"member": "MoOCl3 (X = Cl)", "ωB97M-V": 34.2, "PBE0-D3(BJ)": 33.2, "r²SCAN-D4": 34.5, "ωB97M(2)": 36.3, "CCSD(T)": 32.8}, {"member": "MoOBr3 (X = Br)", "ωB97M-V": 47.1, "PBE0-D3(BJ)": 46.7, "r²SCAN-D4": 48.1, "ωB97M(2)": 54.3, "CCSD(T)": 47.9}], "agreement": {"margin": 4.0, "all methods": {"on_each_member's_sign": {"agree": 3, "disagree": 0}, "on_each_pair's_order": {"agree": 3, "disagree": 0}}, "PBE0-D3(BJ) against ωB97M-V": {"on_each_member's_sign": {"agree": 3, "disagree": 0}, "on_each_pair's_order": {"agree": 3, "disagree": 0}, "mean_difference": -3.17, "mean_absolute_difference_as_percent_of_the_mean_size": 9.6, "mean_absolute_difference_in_changes_between_members_as_percent_of_their_mean_size": 26.0}, "r²SCAN-D4 against ωB97M-V": {"on_each_member's_sign": {"agree": 3, "disagree": 0}, "on_each_pair's_order": {"agree": 3, "disagree": 0}, "mean_difference": -0.5, "mean_absolute_difference_as_percent_of_the_mean_size": 4.1, "mean_absolute_difference_in_changes_between_members_as_percent_of_their_mean_size": 12.8}, "ωB97M(2) against ωB97M-V": {"on_each_member's_sign": {"agree": 3, "disagree": 0}, "on_each_pair's_order": {"agree": 3, "disagree": 0}, "mean_difference": 3.07, "mean_absolute_difference_as_percent_of_the_mean_size": 9.5, "mean_absolute_difference_in_changes_between_members_as_percent_of_their_mean_size": 24.7}, "CCSD(T) against ωB97M-V": {"on_each_member's_sign": {"agree": 3, "disagree": 0}, "on_each_pair's_order": {"agree": 3, "disagree": 0}, "mean_difference": -3.07, "mean_absolute_difference_as_percent_of_the_mean_size": 10.9, "mean_absolute_difference_in_changes_between_members_as_percent_of_their_mean_size": 31.8}}}]}